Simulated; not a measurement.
{"formula": "Cs2NaAu3F12", "space_group": "R-3", "property": "refractive index and optical absorption", "method": {"name": "r²SCAN by independent particles, moved to HSE06's gap, without excitons, local fields, phonons or spin–orbit coupling", "program": "dft", "known_error": "In our tests on 54 crystals with direct gaps over 1.2 eV, it missed the refractive index measured below the gap by 3% on average, while Abbe numbers were about a quarter too high, and absorption near the edge was often only half the measured."}, "notes": ["If p, d or f levels of Au form a band edge, spin–orbit coupling mixes them, which can brighten a weak or forbidden transition, though not one that parity forbids, and can shrink the spread between polarisations.", "If this gap lies between the filled and the empty d levels of Au, excitations within that shell can absorb light far below it.", "The onsets share the error of HSE06's gap. In our one test on a compound with trivalent Cu, Ag or Au, the mixed-valent AgO, HSE06's gap was a few tenths of an eV narrower than the measured one, though it often overstates other metals' gaps between d levels.", "The remaining notes are on the crystal's structure and ground state.", "In our tests on compounds of Rh, Ir, Pd, Pt or Au with oxygen or a halogen, the gap in r²SCAN was typically 30 to 50% narrower than HSE06's, which may itself be too wide.", "With spin–orbit coupling a gap in r²SCAN is usually too narrow, so it needn't be nearer the real one than the gap without."], "caution": "Some of these results are doubtful; see the notes after them.", "structure": {"cell": {"a": 8.002, "c": 17.525}, "sites": [["Cs", "6c", 0, 0, 0.3705], ["Na", "3a", 0, 0, 0], ["Au", "9d", 0.5, 0, 0.5], ["F", "18f", -0.0041, 0.2234, 0.9201], ["F", "18f", 0.0527, 0.7887, 0.2343]], "relaxed_in": "r²SCAN", "starting_structure": "a guess, made by putting other elements into another crystal's structure, and relaxing or resizing it with learned potentials"}, "values": {"refractive_index_at_long_wavelengths": 1.59, "electronic_permittivity": 2.54, "refractive_index_at_589_nm": 1.61, "refractive_index_at_589_nm_by_polarisation": {"across c": 1.58, "along c": 1.67}, "birefringence_at_long_wavelengths": 0.085, "birefringence_at_589_nm": 0.091, "abbe_number": 47, "onset_of_direct_absorption_at_1_per_μm_eV": 4.8, "onset_above_band_gap_eV": 0.07, "onset_of_direct_absorption_at_10_per_μm_eV": 6.68, "direct_absorption_at_589_nm_per_μm": 0, "efficiency_of_an_ideal_solar_cell_0.5_μm_thick_by_direct_absorption_percent": 0.0}, "ground_state": {"method": "r²SCAN", "program": "dft", "energy_above_hull_meV_per_atom": 0, "magnetic_order": "none"}, "notes_on_the_results": {"notes": ["Every transition is moved up by 1.67 eV, which makes the least direct gap 4.78 eV, as in HSE06. The band gap in HSE06 is 4.74 eV, and without phonons nothing is absorbed between the two.", "The transition across r²SCAN's least direct gap, at Γ, is forbidden or nearly so: its Kane energy 2|p|²/m is under 0.01 eV. No transition at that point up to 3.0 eV higher has a mean Kane energy of 1 eV.", "Some polarisation reaches 1 per μm at 4.78 eV, and at 5.19 eV all of them do, a spread of 0.41 eV. By axis, it is first reached at 5.16 eV across c and 4.78 eV along c. In between, the strongest absorption falls back to 0.76 per μm, at 5.14 eV.", "Up to 12 eV, the mean ε₂, smoothed by 0.1 eV, has peaks of 2.0 at 6.9 eV and 9.0 at 8.0 eV.", "Spin–orbit coupling, which is left out, narrows the least direct gap by 0.11 eV, and may move the onsets by as much.", "In hindsight, the test on AgO probably shows no error of HSE06's."]}, "run_times": {"this_property": ["HSE06 single point with band energies (18 atoms, 3×3×3 k-mesh, bands at 5 k-points): 28 s on 16 vCPUs (AMD EPYC).", "r²SCAN single point with independent-particle optics (18 atoms, 4×4×4 k-mesh, 149 bands, k·p interpolation between the k-points): 47 s on 4 vCPUs (Intel Xeon).", "r²SCAN single point with independent-particle optics (18 atoms, 4×4×4 k-mesh, 1 k-point for the optics, 32 empty bands): 22 s on 4 vCPUs (Intel Xeon).", "Together these used 12 vCPU-minutes."]}}